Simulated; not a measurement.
{"formula": "Ag2Cu2F7", "space_group": "C2/m", "property": "Bader charges", "method": {"name": "r²SCAN+U (U = 3 eV on Cu), with Bader's analysis of the density", "program": "our DFT code", "known_error": "In our tests on over 100 crystals, our DFT code's and VASP's mean charges of an element differed by 0.01 e in the median, and by about 0.3 e at most, in perchlorates, where our DFT code's match a calculation with all the electrons."}, "notes": ["Sites are numbered by element in the order of the structure's list, and are given only where an element's atoms differ by 0.05 e or more.", "A Bader charge is not an oxidation state: in a salt it's usually smaller, and in an alloy it also counts how the atoms share the space.", "Our own script averages the atoms' charges, and gives any maximum of the density on a bond between two like atoms of a non-metal or metalloid to those atoms.", "Electrons between the atoms, as in an electride, count as an atom's unless the density has a maximum there.", "The remaining notes are on the crystal's structure and ground state.", "r²SCAN+U can choose the wrong magnetic order, or give one to a crystal that really has none.", "With a U, an order of the d orbitals can distort a crystal far more than it really does."], "caution": "The crystal's structure or ground state is in some doubt; see the notes after the results.", "values": {"mean_charges_e": {"Ag": 1.06, "Cu": 1.46, "F": -0.72}, "charges_of_unlike_sites_e": {"Ag1": 1.18, "Ag2": 0.94, "Ag3": 1.07, "F1": -0.7, "F2": -0.66, "F3": -0.72, "F4": -0.74, "F5": -0.74}, "mean_basin_volumes_Å3": {"Ag": 16.9, "Cu": 9.0, "F": 12.8}}, "structure": {"cell": {"a": 12.48, "b": 7.793, "c": 7.007, "beta": 124.03}, "sites": [["Ag", "2a", 0, 0, 0], ["Ag", "2c", 0, 0, 0.5], ["Ag", "4e", 0.25, 0.25, 0], ["Cu", "2b", 0, 0.5, 0], ["Cu", "2d", 0, 0.5, 0.5], ["Cu", "4f", 0.25, 0.25, 0.5], ["F", "4i", 0.1289, 0, 0.3658], ["F", "4i", 0.1481, 0, 0.9218], ["F", "4i", 0.4324, 0, 0.183], ["F", "8j", 0.1302, 0.3023, 0.5803], ["F", "8j", 0.1333, 0.3082, 0.1816]], "relaxed_in": "r²SCAN+U (U = 3 eV on Cu)", "starting_structure": "a calculated one from the Alexandria database"}, "ground_state": {"method": "r²SCAN+U", "program": "our DFT code", "energy_above_hull_meV_per_atom": 4, "magnetic_order": "ferrimagnetic", "kind_of_order_is_decided_in_this_method": false}, "notes_on_the_results": {"notes": ["The remaining notes are on the crystal's structure and ground state.", "The crystal's relaxation moved far from the starting structure.", "The crystal's relaxation began in space group Fd-3m with 22 atoms in the primitive cell, and didn't keep that symmetry.", "The magnetic order is undecided, since the lowest states are too close to rank with confidence.", "The crystal comes out as a metal with its U, which suits insulators: a U favours moments, and an order of charges or orbitals that would open a gap can be missed."]}, "run_times": {"this_property": ["Our DFT code, r²SCAN+U single point with Bader charges (22 atoms, 336 k-points, spin-polarised): 2.2 min on 16 vCPUs (AMD EPYC)."]}}